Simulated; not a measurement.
{"material": "amorphous Si₈₁N₁₂O₇ at 2.475 g/cm³", "nominal_atomic_percent": {"N": 12.0, "O": 7.0, "Si": 81.0}, "how_its_cells_were_made": "Learned potentials (NEPs) cooled 6 melts of about 100 atoms (starting temperature 2700 to 2900 K) at 4.7 to 5.1 K/ps, at the stated density. Of several coolings of each, the amorphous one of lowest energy was annealed by the learned potential PET-MAD. The amorphous ones were 5 from NEP89 and 1 from the NEP fitted to PBEsol. VASP, in r²SCAN+rVV10 without spin, then relaxed each glass's atoms at 0 K. Springs hindered gas molecules from forming while it was hot. The density is an input. So fast a quench leaves far more dangling bonds than a real film has, and the composition may really crystallise or unmix.", "cell": "Number 3 of 6. One cell's values scatter about the glass's.", "atoms_in_the_cell": {"N": 12, "O": 7, "Si": 81}, "structure": {"method": "A learned potential's quench, last relaxed in r²SCAN+rVV10 by our DFT code.", "cubic_cell_side_angstrom": 11.968, "positions_angstrom": {"N": [[0.17, 2.24, 6.1], [10.68, 6.91, 6.82], [8.26, 5.9, 5.97], [6.43, 9.81, 2.76], [0.66, 7.55, 4.97], [10.17, 4.11, 6.88], [0.58, 3.58, 8.52], [3.65, 9.89, 2.81], [8.35, 7.83, 3.82], [8.0, 5.15, 3.21], [10.48, 5.93, 4.16], [0.63, 5.1, 6.18]], "O": [[3.11, 8.16, 11.61], [4.38, 0.51, 10.67], [4.16, 9.88, 9.95], [3.93, 11.79, 8.24], [0.63, 8.13, 0.55], [1.4, 9.87, 10.73], [4.93, 10.03, 0.45]], "Si": [[0.57, 6.74, 9.75], [1.54, 8.33, 11.18], [10.48, 6.47, 10.86], [5.1, 8.5, 6.15], [0.33, 0.93, 10.82], [8.81, 9.47, 9.97], [2.87, 6.02, 1.78], [4.67, 0.67, 4.63], [7.46, 7.85, 8.93], [5.34, 5.0, 4.62], [3.07, 9.68, 6.22], [9.5, 5.7, 7.19], [4.78, 11.33, 9.58], [4.86, 0.96, 2.29], [11.73, 7.86, 7.87], [4.26, 4.66, 0.48], [11.87, 3.74, 6.93], [9.47, 8.45, 0.02], [1.67, 4.63, 9.43], [8.76, 5.97, 9.35], [3.56, 2.15, 6.07], [0.99, 8.27, 3.46], [5.86, 2.98, 1.44], [2.64, 1.7, 2.34], [3.28, 4.19, 5.06], [1.22, 2.25, 0.59], [2.29, 5.67, 6.51], [8.63, 9.19, 4.9], [5.09, 7.28, 4.15], [1.32, 0.3, 3.81], [7.57, 7.29, 0.78], [8.46, 0.91, 10.48], [6.94, 3.8, 3.44], [7.49, 10.84, 3.71], [8.05, 2.18, 4.82], [6.78, 0.32, 5.41], [2.24, 4.02, 3.02], [11.56, 6.31, 5.43], [6.87, 8.11, 2.86], [10.38, 10.78, 4.96], [11.88, 10.39, 3.17], [6.63, 5.45, 6.49], [5.36, 6.91, 7.81], [9.68, 0.81, 3.86], [8.76, 6.21, 4.34], [3.18, 10.83, 4.21], [7.66, 11.24, 7.29], [0.66, 6.87, 1.64], [3.83, 5.04, 8.39], [0.84, 10.92, 9.6], [2.73, 3.41, 11.23], [10.25, 10.34, 1.29], [10.04, 11.41, 7.23], [4.56, 2.13, 10.35], [11.65, 2.01, 4.4], [8.94, 3.41, 0.47], [1.51, 1.08, 6.2], [6.92, 2.54, 11.3], [8.43, 11.81, 1.82], [3.29, 8.14, 3.03], [4.49, 8.97, 11.27], [6.18, 7.49, 10.87], [10.83, 9.87, 8.74], [9.77, 1.44, 8.5], [7.27, 9.03, 6.79], [5.05, 10.52, 1.99], [6.86, 3.55, 7.77], [11.96, 3.39, 2.48], [8.91, 2.86, 6.89], [1.61, 7.93, 6.39], [5.13, 5.49, 10.43], [7.19, 11.21, 9.53], [2.37, 11.33, 7.76], [10.0, 1.74, 1.68], [7.12, 4.4, 9.9], [11.45, 2.7, 9.58], [10.87, 5.5, 2.44], [4.66, 2.81, 8.04], [10.32, 0.27, 11.86], [8.67, 5.38, 1.6], [10.81, 4.15, 11.37]]}}, "density": {"method": "It's an input.", "g_per_cm3": 2.48}, "pressure": {"method": "The static pressure at that density, in r²SCAN+rVV10 by our DFT code.", "known_error": "It was within 1.5 GPa of VASP's in 19 films. It depends on the quench, and isn't a prediction of a deposited film's stress.", "gpa": 1.1}, "thermal_conductivity": {"method": "Calculated by the harmonic theory of Allen and Feldman, in r²SCAN+rVV10 without spin, by our plane-wave PAW DFT code. That relaxed the cell's atoms again at its volume, to 0.003 eV/Å, and found its force constants by perturbation theory, at 500 eV and the k-point (¼, ¼, ¼). They were interpolated to 4×4×4 wavevectors. The long-ranged forces of the Born charges are left out in this cell, where the filled and empty levels at that k-point, which may be a defect's, lie within 0.5 eV, and the levels there are smeared by 0.05 eV. A mode's diffusivity sums its couplings to the others by the heat flux, and we gave that sum's delta function a Gaussian's standard deviation of 1.2 meV, which is four spacings of the lower half of the modes. The modes have Bose–Einstein statistics, and the structure is frozen at every temperature. Anharmonicity, the long free paths of sound waves, any electrons' heat and a film's interfaces are left out.", "known_error": "It failed its check, and can read far too low. For 17 films of silicon nitride, silicon and carbon at room temperature, it gave a median 0.7 of the measured value, and 0.4 to 1.0 for eight in ten. It told them apart no better than one constant does. Hydrogenated silicon came out at a third of the measured value, and a bulk diamond-like carbon at under a tenth. Three carbon films read 0.8 to 1.5 at room temperature, and 0.4 to 0.9 at 100 K.", "cautions": ["Some of these results are doubtful; see the notes after them."], "at_300_k_w_per_m_k": 0.781, "along_x_y_and_z_at_300_k_w_per_m_k": [0.758, 0.813, 0.772], "by_temperature_w_per_m_k": {"100 K": 0.447, "150 K": 0.603, "200 K": 0.693, "250 K": 0.747, "300 K": 0.781, "400 K": 0.819, "500 K": 0.838, "600 K": 0.849}, "notes_on_the_results": {"cautions": ["In this cell, halving or doubling the Gaussian changes the value at 100 K by 15%."]}}, "run_times": ["r²SCAN+rVV10 relaxation, perturbation theory and Allen–Feldman sums in our DFT code (100 atoms): 558 s on 16 vCPUs (AMD EPYC)."]}